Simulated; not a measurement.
{"formula": "C10H9N", "space_group": "P2_1/c", "property": "relaxed structure and formation energy", "method": {"name": "r²SCAN+rVV10", "program": "dft", "known_error": "On molecular and organic crystals with hydrogen in our tests, none with a Hubbard U, it put 14 formation energies 0.1 eV per atom below their measured enthalpies, and made volumes 5% too small, on average. Its competing phases and elements may have used any of our builds. Put on one zero, their energies agreed within 0.13 meV per atom in nine of ten, but about one magnetic run in fifty ended in another state."}, "notes": ["The hull is built from a list of measured and predicted phases of these elements, in the same method. Most of those were relaxed by a learned potential and then loosely by DFT, which in a few left the potential's cell as it was.", "The formation energy leaves out zero-point energy, which matters with so much hydrogen.", "The cohesive energy is relative to free atoms, and not to free molecules.", "An organic compound can lie far above the hull and still keep, since its bonds change only over high barriers.", "The groups are judged by their atoms' distances, and leave out bonds to metals.", "A label such as C1 counts that element's sites, in the structure's order.", "The formation energy is relative to graphite, H₂ molecules and N₂ molecules.", "Our list of phases has no other structure of this formula, so none was compared.", "In a crystal of molecules, the gap in r²SCAN+rVV10 was typically 35 to 45% narrower than by G₀W₀ in our tests."], "values": {"formation_energy_eV_per_atom": -0.022, "energy_above_hull_meV_per_atom": 147, "cohesive_energy_eV_per_atom": 5.17, "band_gap_eV": 3.0, "gap_is_direct": false, "least_direct_gap_eV": 3.03, "density_g_per_cm3": 1.33, "volume_Å3_per_atom": 8.94, "magnetic_order": "none", "covalent_groups_of_non_metals_per_formula_unit": {"C10H9N": 1}, "dimensions_of_bonding": 0, "is_polar": false, "nearest_neighbours_Å": {"C–H": 1.08, "C–N": 1.31, "C–C": 1.37}, "neighbours": {"C1, C4, C6, C9 and C10": "1 H at 1.08 to 1.09 Å and 2 C at 1.37 to 1.41 Å (C–C–C 120 to 121°)", "C2": "1 N at 1.37 Å and 2 C at 1.38 and 1.49 Å", "C3": "3 H at 1.09 Å and 1 C at 1.49 Å", "C5 and C7": "3 C at 1.41 to 1.42 Å", "C8": "1 H at 1.09 Å, 1 N at 1.31 Å and 1 C at 1.41 Å (N–C–C 124°)", "H1, H2, H3, H4, H5, H6, H7, H8 and H9": "1 C at 1.08 to 1.09 Å", "N": "2 C at 1.31 and 1.37 Å (118° apart)"}, "lowest_mixture_of_other_formulas": [{"formula": "C", "share_of_atoms": 0.425}, {"formula": "CH4", "space_group": "I-43m", "share_of_atoms": 0.375, "formation_energy_eV_per_atom": -0.258, "structure_is_from": "the Materials Project"}, {"formula": "NH3", "space_group": "P2_13", "share_of_atoms": 0.2, "formation_energy_eV_per_atom": -0.365, "structure_is_from": "the Materials Project"}], "energy_above_that_mixture_meV_per_atom": 147}, "structure": {"cell": {"a": 6.058, "b": 7.211, "c": 16.404, "beta": 93.6}, "sites": [["C", "4e", 0.0157, 0.2367, 0.2293], ["C", "4e", 0.0516, 0.1937, 0.1494], ["C", "4e", 0.1126, 0.7615, 0.9195], ["C", "4e", 0.16, 0.2535, 0.8749], ["C", "4e", 0.1807, 0.2005, 0.2919], ["C", "4e", 0.3326, 0.2139, 0.4317], ["C", "4e", 0.3805, 0.1173, 0.2688], ["C", "4e", 0.3974, 0.0761, 0.1851], ["C", "4e", 0.4475, 0.5801, 0.1714], ["C", "4e", 0.471, 0.6289, 0.0915], ["H", "4e", 0.0083, 0.1888, 0.8925], ["H", "4e", 0.0422, 0.6573, 0.959], ["H", "4e", 0.138, 0.6983, 0.7558], ["H", "4e", 0.1501, 0.6165, 0.4575], ["H", "4e", 0.2658, 0.7061, 0.8979], ["H", "4e", 0.2971, 0.5143, 0.1896], ["H", "4e", 0.319, 0.2443, 0.9948], ["H", "4e", 0.3385, 0.6021, 0.0457], ["H", "4e", 0.4523, 0.5107, 0.3341], ["N", "4e", 0.2425, 0.1118, 0.1277]], "relaxed_in": "r²SCAN+rVV10", "before_relaxation": {"source": "a measured one from the Crystallography Open Database", "space_group": "P2_1/c", "cell": {"a": 6.199, "b": 7.418, "c": 16.542, "beta": 93.44}, "sites": [["C", "4e", 0.0235, 0.2494, 0.2319], ["C", "4e", 0.0522, 0.2058, 0.1528], ["C", "4e", 0.1108, 0.7498, 0.9147], ["C", "4e", 0.1712, 0.2426, 0.876], ["C", "4e", 0.186, 0.2119, 0.2933], ["C", "4e", 0.3392, 0.2223, 0.4309], ["C", "4e", 0.3766, 0.1265, 0.2694], ["C", "4e", 0.3879, 0.0845, 0.1861], ["C", "4e", 0.4536, 0.5881, 0.172], ["C", "4e", 0.4726, 0.6359, 0.0931], ["H", "4e", 0.0436, 0.1873, 0.8934], ["H", "4e", 0.0493, 0.6617, 0.951], ["H", "4e", 0.107, 0.6944, 0.7544], ["H", "4e", 0.1495, 0.6402, 0.4451], ["H", "4e", 0.2403, 0.6991, 0.8923], ["H", "4e", 0.3266, 0.5292, 0.1877], ["H", "4e", 0.3291, 0.2434, 0.9859], ["H", "4e", 0.358, 0.6106, 0.054], ["H", "4e", 0.4855, 0.5258, 0.3301], ["N", "4e", 0.2358, 0.1208, 0.1297]]}}, "measured": ["Measured at 150 K: a = 6.199 Å, b = 7.418 Å, c = 16.542 Å and β = 93.44° (Bond, Acta Crystallographica E, 2010; COD 2227559). The relaxed volume is 5.8% smaller. In the measured cell, the relaxed fractional coordinates put every atom but H within 0.12 Å of its measured place, and every H within 0.27 Å. A measured place of H is often rough, above all where it was found with X-rays, which hardly see H and put it too near the atom that it is bonded to."], "notes_on_the_results": {"notes": ["DFT reaches this structure both by itself and after a learned potential has taken the relaxation's first steps. No distortion of lower symmetry was looked for, except any that an order of spins or orbitals brings, so the crystal may be unstable against one.", "Its volume ends 6% smaller than in the measured structure from which it began. The calculation leaves out thermal and zero-point expansion.", "The strongest bonds, judged by their lengths, form separate C₁₀H₉N groups, and the shortest contact between those is H–H at 2.25 Å. Between atoms other than H it is C–C at 3.48 Å.", "No moments survive from a start with parallel spins.", "The band gap is indirect, from a point near k = (0.24, 0, −0.13) to the zone-boundary point k = (0.5, 0, 0). At their nearest, the two edges' k-points lie 0.28 Å⁻¹ apart. The least direct gap lies at the zone-boundary point k = (0.5, 0, 0). Here k is in the reciprocal axes of the conventional cell."]}, "run_times": {"relaxation_and_ground_state": ["The learned potential PET-MAD, first guess at the structure, which DFT may not use (80 atoms): 66 s on 4 vCPUs (AMD EPYC).", "r²SCAN+rVV10 single point, 2 runs (80 atoms, 12 k-points, spin-polarised): 11 to 12 s each on 16 vCPUs (AMD EPYC).", "r²SCAN+rVV10 relaxation, 4 runs (80 atoms): from 12 s (18 k-points, 2 steps) to 24 s (8 k-points, 14 steps) on 16 vCPUs (AMD EPYC), summing to 75 s.", "r²SCAN+rVV10 single point with band energies, 3 runs (80 atoms, 18 k-points): from 12 s (bands at 11 k-points) to 20 s (bands at 58 k-points) on 16 vCPUs (AMD EPYC), summing to 45 s.", "Together these used 43 vCPU-minutes."]}}